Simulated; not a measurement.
{"formula": "NaAgSnCl4", "space_group": "Imma", "property": "orbital make-up of the electronic states", "method": {"name": "r²SCAN+rVV10, with Löwdin's projections of the states", "program": "our DFT code", "known_error": "In our tests on 61 crystals, our DFT code and VASP agreed within 0.05 eV on a centre and 1 point on a share nine times in ten, but another choice of orbitals often changes a share by 10 to 60% of itself, and typically moves a centre by 0.1 eV, or by 0.3 for an early metal's d and 0.7 for a metal's p."}, "notes": ["Our DFT code projects the states on free atoms' orbitals, made orthogonal by Löwdin's method, and our own script averages over energy, so counts and shares are approximate.", "A shell's centre is the mean energy of the middle 80% of its filled states, over all its element's atoms, and its marks are the means around their 10% and 90% points. Its count includes its share of the bonds, so a formally empty shell has one too.", "Energies are from the valence-band top, and states are counted down to −12 eV, or −17 for Sn 5s, Sn 5p and Cl 3p. A shell may have gaps between its marks, so its centre is a mean and needn't be a level. Weight in a distant band can pull a mark far out, and the centre too.", "The shares of the highest filled and the lowest empty state are means over any states that are degenerate with them. Those within 0.3 eV can differ, since a flatter band nearby can outweigh that state.", "The rest of the states lies in shells that aren't named, such as most elements' outer s, or in no orbital, as between the atoms. Most metals' empty p shells aren't projected on, so their neighbours' counts and shares take in part of that weight.", "These states are calculated without spin–orbit coupling, which would split Sn 5p.", "The remaining notes are on the crystal's structure and ground state.", "r²SCAN+rVV10 puts Cu's and Ag's filled d levels too high, so such a compound's gap is typically 1 to 2 eV too narrow, and can close."], "values": {"filled_shells": {"Ag 4d": {"electrons_per_atom": 9.9, "centre_eV": -2.0, "lower_mark_eV": -3.7, "upper_mark_eV": -1.0}, "Sn 5s": {"electrons_per_atom": 2.0, "centre_eV": -4.65, "lower_mark_eV": -7.2, "upper_mark_eV": -0.2}, "Sn 5p": {"electrons_per_atom": 1.3, "centre_eV": null, "lower_mark_eV": null, "upper_mark_eV": -2.4}, "Cl 3p": {"electrons_per_atom": 5.6, "centre_eV": -2.88, "lower_mark_eV": -4.2, "upper_mark_eV": -1.0}}, "shares_within_0.3_eV_of_the_valence_band_top_percent": {"Cl 3p": 60, "Sn 5s": 27, "Ag 4d": 11, "the rest": 2}, "shares_within_0.3_eV_of_the_conduction_band_bottom_percent": {"Sn 5p": 69, "Cl 3p": 8, "the rest": 23}, "shares_of_the_highest_filled_state_percent": {"Cl 3p": 59, "Sn 5s": 25, "Ag 4d": 15, "the rest": 1}, "shares_of_the_lowest_empty_state_percent": {"Sn 5p": 68, "Cl 3p": 6, "the rest": 26}}, "structure": {"cell": {"a": 7.913, "b": 8.373, "c": 11.255}, "sites": [["Na", "4c", 0.25, 0.25, 0.25], ["Ag", "4e", 0, 0.25, 0.6527], ["Sn", "4a", 0, 0, 0], ["Cl", "8h", 0, 0.0216, 0.2491], ["Cl", "8i", 0.2461, 0.25, 0.001]], "relaxed_in": "r²SCAN+rVV10", "starting_structure": "a calculated one from the Alexandria database"}, "ground_state": {"method": "r²SCAN+rVV10", "program": "our DFT code", "energy_above_hull_meV_per_atom": 62, "magnetic_order": "none"}, "notes_on_the_results": {"notes": ["Part of Sn 5p lies far down, among the s bands, which pull its lower mark down to −15.1 eV, and can pull its centre too, which comes out at −5.16 eV, so neither is given as a value."]}, "run_times": {"this_property": ["Our DFT code, r²SCAN+rVV10 single point with density of states (14 atoms, 4×4×4 k-mesh, 9×9×9 k-mesh for the density of states): 23 s on 16 vCPUs (Intel Xeon)."]}}